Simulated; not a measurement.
{"formula": "NbSb", "space_group": "P2_13", "property": "orbital make-up of the electronic states", "method": {"name": "r²SCAN, with Löwdin's projections of the states", "program": "our DFT code", "known_error": "In our tests on 61 crystals, our DFT code and VASP agreed within 0.05 eV on a centre and 1 point on a share nine times in ten, but another choice of orbitals often changes a share by 10 to 60% of itself, and typically moves a centre by 0.1 eV, or by 0.3 for an early metal's d and 0.7 for a metal's p."}, "notes": ["Our DFT code projects the states on free atoms' orbitals, made orthogonal by Löwdin's method, and our own script averages over energy, so counts and shares are approximate.", "A shell's centre is the mean energy of the middle 80% of its filled states, over all its element's atoms, and its marks are the means around their 10% and 90% points. Its count includes its share of the bonds, so a formally empty shell has one too.", "Energies are from the Fermi level, and states are counted down to −17 eV. A shell may have gaps between its marks, so its centre is a mean and needn't be a level. Weight in a distant band can pull a mark far out, and the centre too.", "Densities of states are of both spins, and are converged to about 5%, except beside narrow peaks and in dips. Those at the Fermi level are averaged over about 0.1 eV, so beside a steep edge they take in its tail.", "The rest of the states lies in shells that aren't named, such as most elements' outer s, or in no orbital, as between the atoms. Most metals' empty p shells aren't projected on, so their neighbours' counts and shares take in part of that weight.", "These states are calculated without spin–orbit coupling, which would split Sb 5p."], "structure": {"cell": {"a": 5.438}, "sites": [["Nb", "4a", 0.1113, 0.1113, 0.1113], ["Sb", "4a", 0.4056, 0.4056, 0.4056]], "relaxed_in": "r²SCAN", "starting_structure": "a calculated one from the Alexandria database"}, "values": {"filled_shells": {"Nb 4d": {"electrons_per_atom": 4.5, "centre_eV": -2.49, "lower_mark_eV": -6.6, "upper_mark_eV": -0.4}, "Sb 5s": {"electrons_per_atom": 1.5, "centre_eV": -10.45, "lower_mark_eV": -12.1, "upper_mark_eV": -6.2}, "Sb 5p": {"electrons_per_atom": 3.3, "centre_eV": -4.14, "lower_mark_eV": -7.0, "upper_mark_eV": -1.9}}, "states_at_the_fermi_level_per_eV_per_atom": 0.77, "mean_states_per_eV_per_atom_in_ranges_from_the_fermi_level": {"−1.5 to 0 eV": 0.51, "−0.3 to 0 eV": 0.68, "0 to 0.3 eV": 0.79, "0 to 1.5 eV": 0.8}, "shares_at_the_fermi_level_percent": {"Nb 4d": 86, "Sb 5p": 8, "Sb 5s": 2, "the rest": 5}, "states_at_the_fermi_level_per_eV_per_atom_of_its_element": {"Nb 4d": 1.32, "Sb 5s": 0.026, "Sb 5p": 0.12}}, "ground_state": {"method": "r²SCAN", "program": "our DFT code", "energy_above_hull_meV_per_atom": 120, "magnetic_order": "none"}, "notes_on_the_results": {"notes": ["Within 1.5 eV of the Fermi level the density of states, per eV and atom and averaged over about 0.1 eV, is highest (1.18) at the upper end of that range. Within 1.5 eV of the Fermi level it is lowest (0.34) at −0.85 eV.", "The remaining notes are on the crystal's structure and ground state.", "Another structure of this formula, one from Alexandria in space group Cmcm, lies 51 meV per atom below the crystal."]}, "run_times": {"this_property": ["Our DFT code, r²SCAN single point with density of states (8 atoms, 7×7×7 k-mesh, 12×12×12 k-mesh for the density of states): 33 s on 4 vCPUs (AMD EPYC)."]}}